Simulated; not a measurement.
{"property": "core-level binding energies and their shifts (XPS)", "surface": "amorphous HfO₂ with 6.7 OH per nm²", "species": "Si2Cl6 (hexachlorodisilane), adsorbed whole. 1 of its Cl is bonded to 1 Hf of the surface; 1 of its Si is bonded to 2 O of the surface. It accepts 3 hydrogen bonds.", "structure_from": "r²SCAN+rVV10 in our DFT code relaxed it, after a search with a learned potential. It's the lowest structure found in which the adsorbate stays whole, but the search also met a lower product of a reaction. In that functional it lies at -1.76 eV from the clean slab and the free adsorbate.", "series": ["Core levels after adsorption of Si2Cl6 on hydroxylated amorphous oxides, changing the oxide", "Core levels after adsorption of Si2Cl6 on hydroxylated HfO₂, changing its form and face"], "slab": "The slab was cut from a glass that the learned potential PET-MAD-S 1.6 quenched from the melt, and that r²SCAN+rVV10 relaxed to zero stress. Its lower part is held, and carries three split water molecules. That potential placed the water, and annealed the slab, and r²SCAN+rVV10 then chose among several forms. Here its cell has 63 O, 28 Hf, 14 H, 2 Si and 6 Cl in all, on 1.19 nm², which makes 0.84 of the added species per nm². This is one patch of 1.2 nm² of one glass, whose sites differ from each other and from other patches'.", "definition": "A binding energy is the energy that takes one electron out of that atom's core shell, with the other electrons relaxed and the nuclei held, as in the main line of an X-ray photoelectron spectrum (XPS). It counts from the clean face's vacuum level, with the substrate's own lines held where they are on the clean face, as spectra are aligned in practice. A measured spectrum counts from the sample's Fermi level, and so lies several eV lower, so it's the distances between the lines here, the substrate's included, that compare with one. A shift is this line less the other, so that a positive one is a higher binding energy. Its initial-state part is the change in the depth of the shell's Kohn–Sham level without a hole, and its final-state part is the rest, which is negative where the hole is better screened. Satellites, multiplets and vibrations are left out.", "method": "Plane-wave PAW DFT in VASP 6.6.1, in r²SCAN, HSE06 and PBEsol, all on that one structure, with a cutoff of 450 eV, real-space projectors, Gaussian smearing of 0.05 eV, the Γ point, and the Coulomb kernel cut off across the vacuum. The PAW files are O, Hf_sv_GW, H, Si_GW and Cl_GW. Each energy is the difference of two self-consistent total energies, with and without the hole (ΔSCF). The hole is spherical and has no spin, and the rest of the core is frozen. The runs have no spin. The electron leaves the slab. Our own classical correction turns the thin slab, with a hole in every cell, into a thick solid with one hole. It treats the hole as a charge in a layered dielectric (after Komsa and Pasquarello, Phys. Rev. Lett. 110, 095505, 2013), whose permittivity is the slab's own answer to a field in r²SCAN. With a hole the bands' fillings are held, with few or no empty bands, so VASP's warnings of too few bands and of their order are expected. The energy is minimised until a step gains under 3 meV, or for at most 16 steps (twice, if those still gain over 30), in PBEsol from the ground state's orbitals, and then in each other functional from the last one's. That aims at the state which grows out of the ground state, though where the hole pulls an empty level down, electrons can drift into it. Charges are Bader's, from critic2, and count the hole's own. They're only a rough guide to a shift, since a hole makes its atom's basin swell, and the border between two atoms of one element moves easily. So a species' gain of Bader electrons overstates what the hole draws from the slab, most of all where its atom is bonded to the surface. A bond here is a distance within about 0.4 Å of the sum of two covalent radii.", "scale": "The calculation gives only differences, so each functional is made to match one measured line of each element, which no shift depends on: Si 2p3/2 at 107.1 eV in SiH4 gas (our estimate from the 107.3 eV that Ozaki et al., 2016 give for Si 2p, which we take for the doublet's centre); Cl 2p3/2 at 207.39 eV in HCl gas (as given by Beach, 1985); Hf 4f7/2 at 14.2 eV from the Fermi level in hafnium (as given by the X-Ray Data Booklet), with HSE06 made to match r²SCAN on HfCl4 gas instead; O 1s at 539.9 eV in H2O gas (as given by Ozaki et al., 2016). ", "known_errors": "Our lab check was on OH, water and small molecules on oxides, half of them on TiO₂. r²SCAN missed 14 measured shifts between two lines of one element in one sample by 0.30 eV on average, or 11% of their mean size (HSE06 by 0.31 eV and PBEsol by 0.29 eV), and by 1.1 at most, and had the right sign in 14 of the 14 of 0.2 eV or more. It missed 4 distances between lines of unlike elements by 0.34 eV on average, or 0.16% (HSE06 by 0.26 eV and PBEsol by 0.53 eV), and by 0.5 at most. That met our own marks. It had no case like this one, with such a species on this sort of substrate, so these values' errors may be larger. A transition metal's own line in a compound is less sure: r²SCAN missed 6 measured shifts of Ti, Cr, Fe and Co between gases by 0.45 eV on average, or 18% (HSE06 by 0.30 eV). The scale of Hf is set in a metallic crystal, and carries over to other materials less well. On such scales r²SCAN's binding energies of gases were off from measurements by -0.1 to +0.1 eV for Sn, -1.2 to -0.3 eV for Ti, -1.1 to -0.3 eV for Cr, +0.3 to +0.4 eV for Fe and +0.2 to +0.9 eV for Co (at most 0.3%), and no other element was tested. A distance between such a line and another element's has that error too, and shifts between like compounds should be surer. On the molecules by which we chose the PAW files, r²SCAN's shifts differed on average from those of all-electron PySCF, whose whole core relaxes, by 0.18 eV for Si (7%; 6 molecules; 0.11 eV in the final-state part alone), 0.09 eV for Cl (3%; 7 molecules; 0.03 eV in the final-state part alone), 0.04 eV for Hf (2%; 3 molecules; 0.25 eV in the final-state part alone) and 0.03 eV for O (2%; 8 molecules; 0.05 eV in the final-state part alone). In tests on a few insulators and semiconductors, a line moved by 0.03 eV on average and 0.16 at most with the holes twice as far apart, at the same coverage (21 holes, in PBEsol); by 0.03 eV on average and 0.10 at most with a thicker slab (9 holes, in PBEsol); by 0.01 eV on average and 0.08 at most with a finer k-mesh (15 holes, in PBEsol); by 0.03 eV on average and 0.13 at most with a cutoff of 600 eV and exact projectors (9 holes, in r²SCAN). Between our thin slabs of one compound, the distance of the substrate's own lines from each other varies by up to about 0.4 eV (0.7 in SrTiO₃). No shift of a surface species from a free molecule was checked against measurements, and such a one also has the error of the face's vacuum level. The lines are for this coverage, and include the field of the species in the other cells. In three PBEsol tests outside metals, a quarter of the coverage moved a line by 0.14 to 0.37 eV, or 14 to 27% of the species' change to the vacuum level. A line also depends on its structure: bonds 0.02 Å shorter moved one molecule's Hf 4f by 0.22 eV.", "substrate": {"about": "Its own lines are of a hole on one atom near the clean slab's middle, which is only 6 Å under its outermost atoms, moved by their initial-state shifts to the mean of that element's atoms there.", "binding_energy_eV": {"Hf 4f7/2": {"r²SCAN": 20.53, "HSE06": 20.5, "PBEsol": 20.19}, "O 1s": {"r²SCAN": 534.35, "HSE06": 534.35, "PBEsol": 534.51}}, "standard_deviation_of_those_atoms'_levels_in_r²SCAN_eV": {"Hf": 0.2, "O": 0.3}, "electronic_permittivity_in_the_slab's_middle_in_r²SCAN": 4.4, "change_of_the_vacuum_level_from_the_clean_face's_in_r²SCAN_eV": 1.47}, "lines": [{"line": "Si 2p3/2", "atom": "Si1", "which_is": "Si in Si2Cl6, bonded to 3 Cl and Si, and to 2 O of the surface", "atoms_like_it_with_itself": 1, "bond_lengths_ang": {"Cl": [2.21, 2.29, 2.38], "Si": [2.37], "surface O": [1.76, 1.81]}, "height_over_the_clean_face's_outermost_heavy_atom_ang": 0.1, "binding_energy_eV": {"r²SCAN": 106.95, "HSE06": 107.12, "PBEsol": 106.75}, "shifts": [{"from": "free Si2Cl6's Si bonded to 3 Cl and Si", "eV": {"r²SCAN": -2.23, "HSE06": -2.18, "PBEsol": -2.3}, "initial-state_part_in_r²SCAN_eV": -1.12, "final-state_part_in_r²SCAN_eV": -1.11}], "in_r²SCAN": {"bader_charge_without_and_with_the_hole_e": [2.56, 1.68], "species'_gain_of_bader_electrons_with_the_hole": 0.35, "correction_for_the_hole's_images_already_included_eV": 3.06}}, {"line": "Cl 2p3/2", "atom": "Cl2", "which_is": "Cl in Si2Cl6, bonded to Si, and to Hf of the surface", "atoms_like_it_with_itself": 1, "bond_lengths_ang": {"Si": [2.38], "surface Hf": [2.67]}, "height_over_the_clean_face's_outermost_heavy_atom_ang": -0.6, "binding_energy_eV": {"r²SCAN": 202.87, "HSE06": 202.88, "PBEsol": 202.87}, "shifts": [{"from": "free Si2Cl6's Cl bonded to Si", "eV": {"r²SCAN": -3.59, "HSE06": -3.58, "PBEsol": -3.55}, "initial-state_part_in_r²SCAN_eV": -2.16, "final-state_part_in_r²SCAN_eV": -1.43}], "in_r²SCAN": {"bader_charge_without_and_with_the_hole_e": [-0.72, -0.01], "species'_gain_of_bader_electrons_with_the_hole": 0.16, "correction_for_the_hole's_images_already_included_eV": 2.94}}, {"line": "Si 2p3/2", "atom": "Si3", "which_is": "Si in Si2Cl6, bonded to 3 Cl and Si", "atoms_like_it_with_itself": 1, "bond_lengths_ang": {"Cl": [2.04, 2.04, 2.11], "Si": [2.37]}, "height_over_the_clean_face's_outermost_heavy_atom_ang": 2.3, "binding_energy_eV": {"r²SCAN": 106.48, "HSE06": 106.61, "PBEsol": 106.36}, "shifts": [{"from": "free Si2Cl6's Si bonded to 3 Cl and Si", "eV": {"r²SCAN": -2.7, "HSE06": -2.68, "PBEsol": -2.69}, "initial-state_part_in_r²SCAN_eV": -1.78, "final-state_part_in_r²SCAN_eV": -0.92}], "in_r²SCAN": {"bader_charge_without_and_with_the_hole_e": [1.91, 1.37], "species'_gain_of_bader_electrons_with_the_hole": 0.13, "correction_for_the_hole's_images_already_included_eV": 3.26}}, {"line": "Cl 2p3/2", "atom": "Cl4", "which_is": "Cl in Si2Cl6, bonded to Si", "atoms_like_it_with_itself": 2, "bond_lengths_ang": {"Si": [2.29]}, "hydrogen_bonds": ["accepted from O, 2.15 Å from the H"], "height_over_the_clean_face's_outermost_heavy_atom_ang": 0.3, "binding_energy_eV": {"r²SCAN": 202.67, "HSE06": 202.67, "PBEsol": 202.69}, "shifts": [{"from": "free Si2Cl6's Cl bonded to Si", "eV": {"r²SCAN": -3.79, "HSE06": -3.79, "PBEsol": -3.73}, "initial-state_part_in_r²SCAN_eV": -2.47, "final-state_part_in_r²SCAN_eV": -1.32}], "in_r²SCAN": {"bader_charge_without_and_with_the_hole_e": [-0.74, -0.01], "species'_gain_of_bader_electrons_with_the_hole": 0.14, "range_of_the_like_atoms'_initial-state_shifts_from_this_one_eV": [0.0, 0.31], "correction_for_the_hole's_images_already_included_eV": 3.05}}, {"line": "Cl 2p3/2", "atom": "Cl5", "which_is": "Cl in Si2Cl6, bonded to Si", "atoms_like_it_with_itself": 3, "bond_lengths_ang": {"Si": [2.04]}, "height_over_the_clean_face's_outermost_heavy_atom_ang": 3.8, "binding_energy_eV": {"r²SCAN": 203.87, "HSE06": 203.89, "PBEsol": 203.83}, "shifts": [{"from": "free Si2Cl6's Cl bonded to Si", "eV": {"r²SCAN": -2.59, "HSE06": -2.58, "PBEsol": -2.59}, "initial-state_part_in_r²SCAN_eV": -1.77, "final-state_part_in_r²SCAN_eV": -0.82}], "in_r²SCAN": {"bader_charge_without_and_with_the_hole_e": [-0.73, 0.02], "species'_gain_of_bader_electrons_with_the_hole": 0.12, "range_of_the_like_atoms'_initial-state_shifts_from_this_one_eV": [-0.01, 0.34], "correction_for_the_hole's_images_already_included_eV": 3.38}}, {"line": "Hf 4f7/2", "atom": "Hf6", "which_is": "surface Hf bonded to 6 O, and to Cl of the species", "atoms_like_it_with_itself": 1, "bond_lengths_ang": {"O": [2.05, 2.06, 2.1, 2.18, 2.2, 2.22], "species Cl": [2.67]}, "height_over_the_clean_face's_outermost_heavy_atom_ang": -3.1, "binding_energy_eV": {"r²SCAN": 21.07, "HSE06": 21.08, "PBEsol": 20.67}, "shifts": [{"from": "the substrate's own line", "eV": {"r²SCAN": 0.54, "HSE06": 0.58, "PBEsol": 0.48}, "initial-state_part_in_r²SCAN_eV": 0.54, "final-state_part_in_r²SCAN_eV": 0.0}], "in_r²SCAN": {"bader_charge_without_and_with_the_hole_e": [2.65, 2.78], "correction_for_the_hole's_images_already_included_eV": 2.67}}, {"line": "O 1s", "atom": "O7", "which_is": "surface O bonded to H and Hf, and to Si of the species", "atoms_like_it_with_itself": 2, "bond_lengths_ang": {"H": [0.98], "Hf": [2.18], "species Si": [1.81]}, "hydrogen_bonds": ["donated to Cl, 2.18 Å from the H"], "height_over_the_clean_face's_outermost_heavy_atom_ang": -0.1, "binding_energy_eV": {"r²SCAN": 536.75, "HSE06": 536.77, "PBEsol": 536.71}, "shifts": [{"from": "the substrate's own line", "eV": {"r²SCAN": 2.41, "HSE06": 2.42, "PBEsol": 2.19}, "initial-state_part_in_r²SCAN_eV": 1.34, "final-state_part_in_r²SCAN_eV": 1.07}], "in_r²SCAN": {"bader_charge_without_and_with_the_hole_e": [-1.43, -0.89], "range_of_the_like_atoms'_initial-state_shifts_from_this_one_eV": [0.0, 0.27], "correction_for_the_hole's_images_already_included_eV": 2.99}}], "agreement_of_the_functionals": {"shifts_whose_sign_they_agree_on": 7, "shifts_whose_sign_they_disagree_on": 0, "their_mean_span": "0.08 eV, or 3% of the shifts' mean size"}, "clean_face's_top_atoms'_binding_energies_in_r²SCAN_eV": ["O bonded to H and 2 Hf, 2.6 Å deep: 535.39", "O bonded to H and 2 Hf, 1.3 Å deep: 536.52", "Hf bonded to 6 O, 3.3 Å deep: 20.79", "O bonded to H and Hf, 1.5 Å deep: 535.20", "Hf bonded to 7 O, 3.3 Å deep: 20.74", "O bonded to 3 Hf, 3.4 Å deep: 534.43", "O bonded to 4 Hf, 3.5 Å deep: 533.94", "O bonded to 4 Hf, 3.2 Å deep: 534.44"], "structure": {"about": "In Å, with z along the outward normal. The atoms with lines are numbered, and the rest of the species and the slab's nearest atoms follow.", "cell_ang": [[11.045, 0.0, 0.0], [-0.301, 10.819, 0.0], [0.0, 0.0, 27.0]], "atoms": ["Si1 0.00 0.00 0.00", "Cl2 1.83 -1.37 -0.68", "Si3 0.55 -0.55 2.24", "Cl4 1.40 1.79 0.23", "Cl5 -0.35 0.61 3.66", "Hf6 1.27 -0.60 -3.17", "O7 -1.02 -1.48 -0.23", "Cl 2.54 -0.60 2.67", "Cl -0.15 -2.52 2.55", "Cl -1.77 1.25 0.44", "H -0.89 -2.04 0.55", "O -0.09 0.38 -1.72", "O 3.30 -0.38 -3.06", "O 0.60 -0.38 -5.11", "O -0.33 -1.92 -2.85", "H 0.28 3.17 -0.97", "Hf -2.02 -2.47 -1.90", "O 2.10 -2.52 -3.82", "H -2.98 -0.15 -0.72", "O 1.69 1.50 -3.67", "H -0.34 1.30 -1.86", "H -0.41 -2.36 -3.79", "O -3.24 -0.76 -1.44", "H -0.27 -4.14 -0.51", "O -1.07 -4.26 -1.04", "O 0.08 3.68 -1.79", "H -3.51 3.36 -1.06", "Hf 4.05 -2.07 -4.03", "Hf 1.19 1.45 -5.82", "Hf 3.97 1.39 -3.83", "O -0.41 -2.98 -5.03", "O -3.06 3.50 -1.90", "O 3.21 0.90 -5.78"]}, "run_times": ["the ground state of a slab in VASP, in PBEsol and then r²SCAN and then HSE06, with its answer to a field (113 atoms): 2,132 s on 16 vCPUs (AMD EPYC).", "a core hole of a slab in VASP, in PBEsol and then r²SCAN and then HSE06, 7 runs (113 atoms): 1,419 to 2,638 s each on 16 vCPUs (AMD EPYC, Intel Xeon)."]}